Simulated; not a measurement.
{"formula": "C4H8K2N4NiO10", "space_group": "P2_1/c", "property": "surface energy and band edges", "of": {"face": "(0 1 1)", "termination": "2 H, with H at 0.16 Å beneath it as cut"}, "method": {"name": "r²SCAN+U+rVV10 (U = 2.4 eV on Ni) on a slab, with HSE06 for the band edges that are marked so", "program": "dft", "known_error": "In our tests on ten faces, ionisation energies were on average 0.4 eV off in HSE06 and 0.8 in r²SCAN, and up to 1.1 and 1.7 too low (MgO), and seven faces' affinities 0.3 and 0.4 eV off on average, and up to 0.9 and 1.2; the surface energy is untested. No slab in those tests had a U."}, "notes": ["The band edges are the crystal's own, and leave out the face's states in the gap.", "The cut parts a slightly buckled plane of atoms, and a face that ends in the whole plane can have very different values.", "The cut breaks 7.8 K–O (2.65 to 2.97 Å) bonds per nm², besides 7.8 H···O (1.59 to 1.86 Å) hydrogen bonds, for the two new faces together.", "With a U, the d or f electrons at a face may have several states, and no other was sought.", "The slab is bare and stoichiometric. A learned potential (PET-OMat) chose its cut and starting positions, from which r²SCAN+U+rVV10 relaxed it, with its middle held. A reconstruction may have been missed.", "The remaining notes are on the crystal's structure and ground state.", "In a compound of low-spin Fe, Co or Ni without moments, the gap in r²SCAN+U+rVV10 can be too wide as well as too narrow."], "caution": "Some of these results are doubtful; see the notes after them.", "values": {"surface_energy_J_per_m2": 0.42, "ionisation_energy_eV": 4.65, "electron_affinity_eV": 2.05, "ionisation_energy_hse06_eV": 5.38, "electron_affinity_hse06_eV": 1.46, "gap_at_face_eV": 1.98, "filled_surface_states_above_valence_top_eV": 0.47, "empty_surface_states_below_conduction_bottom_eV": 0.16, "tensile_surface_stress_averaged_over_directions_N_per_m": 0.1, "outer_atoms_move_out_from_slab_middle_A": {"H": {"least": -0.77, "greatest": -0.21}}}, "structure": {"cell": {"a": 3.627, "b": 19.654, "c": 8.156, "beta": 104.91}, "sites": [["K", "4e", 0.0838, 0.2329, 0.6439], ["Ni", "2a", 0, 0, 0], ["C", "4e", 0.2347, 0.6325, 0.5653], ["C", "4e", 0.2724, 0.617, 0.3881], ["O", "4e", 0.0497, 0.5871, 0.7935], ["O", "4e", 0.1613, 0.5375, 0.1767], ["O", "4e", 0.3007, 0.6908, 0.6279], ["O", "4e", 0.3897, 0.6619, 0.3031], ["O", "4e", 0.3889, 0.1361, 0.4734], ["N", "4e", 0.1219, 0.578, 0.6334], ["N", "4e", 0.1574, 0.5549, 0.3426], ["H", "4e", 0.0789, 0.0111, 0.6699], ["H", "4e", 0.2937, 0.6029, 0.8769], ["H", "4e", 0.1978, 0.1002, 0.4384], ["H", "4e", 0.49, 0.142, 0.3712]], "relaxed_in": "r²SCAN+U+rVV10 (U = 2.4 eV on Ni)", "starting_structure": "a measured one from the Crystallography Open Database", "slab": {"atoms": 174, "thickness_A": 21.9, "surface_cell": {"a": 3.63, "b": 21.28, "gamma": 95.7}}}, "ground_state": {"method": "r²SCAN+U+rVV10", "program": "dft", "energy_above_hull_meV_per_atom": 329, "magnetic_order": "none"}, "notes_on_the_results": {"notes": ["Relaxing moves H atoms by up to 1.9 Å, so the values are of a face that has rearranged, and may no longer end as it was cut.", "The band edges in HSE06 rest on its gap for the crystal, of 3.92 eV. If this gap lies between the filled and the empty d levels of Ni, HSE06 may overstate it, since in pyrite it sets such levels over 1 eV farther apart than GW does (Zhang and Jiang, 2021, Front. Chem. 9, 747972)."]}, "run_times": {"this_property": ["The learned potential PET-OMat, first guess at the structure, which DFT may not use (58 atoms): 27 s on 4 vCPUs (AMD EPYC).", "The learned potential PET-OMat, screening and relaxations of candidate slabs, 4 runs: from 8.1 min (at most 128 atoms, 1 face) to 23 min (at most 200 atoms, 6 faces) on 16 vCPUs (AMD EPYC), summing to 65 min.", "r²SCAN+U+rVV10 relaxation in a fixed cell, 8 runs (cell with vacuum): from 60 s (174 atoms, 2 k-points, 8 steps) to 3.5 min (290 atoms, 2 k-points, 6 steps) on 16 vCPUs, summing to 14 min.", "r²SCAN+U+rVV10 single point, 15 runs: from 9 s (58 atoms, 24 k-points) to 4.5 min (290 atoms, 6 k-points, cell with vacuum) on 16 vCPUs, summing to 20 min.", "r²SCAN+U+rVV10 single point with band energies, 6 runs: from 7 s (58 atoms, 18 k-points, bands at 1 k-point) to 12 min (290 atoms, 6 k-points, bands at 11 k-points, cell with vacuum) on 16 vCPUs, summing to 22 min.", "HSE06 single point with band energies (58 atoms, 24 k-points, bands at 2 k-points): 93 s on 32 vCPUs (Intel Xeon).", "HSE06 single point, 4 runs (cell with vacuum): from 2.1 min (116 atoms, 4 k-points) to 4.4 min (174 atoms, 2 k-points) on 16 vCPUs, summing to 12 min.", "Together these used 36 vCPU-hours.", "These runs were for 4 cuts of its faces together."]}}